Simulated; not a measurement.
{"formula": "Na2NiAlF7", "space_group": "Imma", "property": "electronic permittivity and Born charges", "method": {"name": "HSE06 perturbation theory, with the ions held, on the structure from r²SCAN+U (U = 2.4 eV on Ni), in its magnetic order", "program": "dft", "known_error": "In our tests of HSE06 on 15 magnetic insulators, beside four in which it gave no value or didn't finish, the electronic permittivity was typically 6% from the measured one, and no crystal's mean error was much over 10%, except in two compounds of Eu, whose values were 20 and 51% too high."}, "notes": ["The indices and the reflectance, at normal incidence, hold well below the gap and above the vibrations, and the polarisability is by Clausius and Mossotti's relation. A single permittivity is a mean over directions, and the single index and the reflectance follow from the mean electronic permittivity. The principal indices are listed lowest first, and the birefringence is their spread.", "Tensors have x along a and y in the plane of a and b, and a Born tensor is that of the atom at its site's listed position, with a row for each direction of the field. An element's sites are numbered in the structure's order.", "The structure's stability wasn't tested in HSE06.", "The remaining notes are on the crystal's structure and ground state.", "In our tests on five chlorides and bromides, the gap in r²SCAN with a U was up to 1.5 eV too narrow. We have tested no fluoride, whose gap may be several eV too narrow.", "r²SCAN+U can choose the wrong magnetic order, or give one to a crystal that really has none."], "structure": {"cell": {"a": 7.029, "b": 10.033, "c": 7.324}, "sites": [["Na", "4a", 0, 0, 0], ["Na", "4c", 0.25, 0.25, 0.25], ["Ni", "4d", 0.25, 0.25, 0.75], ["Al", "4b", 0, 0, 0.5], ["F", "4e", 0, 0.25, 0.8735], ["F", "8h", 0, 0.084, 0.2781], ["F", "16j", 0.187, 0.1124, 0.5651]], "relaxed_in": "r²SCAN+U (U = 2.4 eV on Ni)", "starting_structure": "a calculated one from the Materials Project"}, "values": {"electronic_permittivity": 1.95, "refractive_index": 1.4, "principal_refractive_indices": [1.391, 1.394, 1.402], "birefringence": 0.011, "reflectance_below_the_gap": 0.027, "electronic_polarisability_Å3_per_formula_unit": 7.4, "electronic_permittivity_tensor": [[1.97, 0, 0], [0, 1.94, 0], [0, 0, 1.93]], "born_charges_e": [{"site": "Na1", "mean": 1.1, "tensor": [[1.12, 0, 0], [0, 1.07, -0.08], [0, -0.09, 1.1]]}, {"site": "Na2", "mean": 1.12, "tensor": [[1.06, 0, -0.05], [0, 1.13, 0], [-0.08, 0, 1.18]]}, {"site": "Ni", "mean": 2.03, "tensor": [[2.11, 0, -0.05], [0, 2.01, 0], [0.04, 0, 1.98]]}, {"site": "Al", "mean": 2.88, "tensor": [[2.87, 0, 0], [0, 3.0, 0.09], [0, 0.26, 2.78]]}, {"site": "F1", "mean": -1.03, "tensor": [[-1.51, 0, 0], [0, -0.73, 0], [0, 0, -0.84]]}, {"site": "F2", "mean": -1.01, "tensor": [[-0.86, 0, 0], [0, -0.97, 0.12], [0, 0.14, -1.19]]}, {"site": "F3", "mean": -1.02, "tensor": [[-0.99, -0.26, -0.15], [-0.28, -1.13, -0.31], [-0.18, -0.34, -0.95]]}]}, "ground_state": {"method": "r²SCAN+U", "program": "dft", "energy_above_hull_meV_per_atom": 4, "magnetic_order": "antiferromagnetic"}, "run_times": {"this_property": ["HSE06 single point (22 atoms, 2×2×2 k-mesh, spin-polarised): 21 s on 16 vCPUs (AMD EPYC).", "HSE06 DFPT permittivity and Born charges with their ground state (22 atoms, 2×2×2 k-mesh, further k-points of its own for the field's response, spin-polarised): 2.1 min on 16 vCPUs (AMD EPYC).", "Together these used 40 vCPU-minutes."]}}